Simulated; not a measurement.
{"formula": "MnRhP", "space_group": "P-62m", "property": "phonon-limited electrical resistivity", "method": {"name": "An attempt at harmonic phonons and their coupling to each spin's electrons by linear response in PBEsol, without spin–orbit coupling, and then at the Boltzmann equation with the spins held as they came out, whose result our own script scales to the converged plasma energies", "program": "dft"}, "notes": ["Magnons and disorder of the spins are left out. They add to the resistivity and mix the two spins' currents, the more so the nearer the ordering temperature is, which isn't calculated here.", "These numbers are for spins that are held in order, which can itself make directions differ. If the real crystal orders only below 300 K, or not at all, then at 300 K its current isn't polarised, and any disordered moments may scatter more than the phonons do.", "It's in PBEsol since we don't run r²SCAN's linear response on magnets.", "The remaining notes are on the crystal's structure and ground state.", "A real form can lie above another if it is made at high pressure or temperature. DFT can also misrank two forms, as r²SCAN puts rutile above anatase, and hcp Co above bcc.", "r²SCAN can give a metal moments that are too large, or that the real one lacks, and can choose the wrong order.", "r²SCAN's large moments on Mn made several metals' volumes over 5% too large in our tests."], "caution": "Some of these results are doubtful; see the notes after them.", "values": {"resistivity_300K_microohm_cm": null}, "structure": {"cell": {"a": 6.233, "c": 3.594}, "sites": [["Mn", "3f", 0.4075, 0, 0], ["Rh", "3g", 0.7392, 0, 0.5], ["P", "1a", 0, 0, 0], ["P", "2d", "1/3", "2/3", 0.5]], "relaxed_in": "r²SCAN", "starting_structure": "a calculated one from the Materials Project"}, "measured": ["The measured Curie temperature is about 375 K, by magnetometry, on a single crystal (Karube et al., Advanced Science, 2026)."], "ground_state": {"method": "r²SCAN", "program": "dft", "energy_above_hull_meV_per_atom": 7, "magnetic_order": "antiferromagnetic"}, "notes_on_the_results": {"notes": ["No value is given. It is a semimetal or a poor metal, with a plasma energy of 1.22 eV and 0.55 states per eV per atom in PBEsol for both spins together, whose few or slow carriers depend too much on the functional and the mesh.", "The run's numbers follow all the same. They may be far off.", "The DFT code relaxed the crystal again in PBEsol, starting from the ground state's magnetic order, where its volume is 5.1% smaller. The moments within its atoms' spheres are 19% below the ground state's. Linear response gave its harmonic phonons and their coupling to each spin's electrons, on a mesh that stands for a supercell 12 Å wide.", "With the spins held as they came out, the Boltzmann equation gives a perfect crystal 429 μΩ cm from phonons at 300 K, as the inverse of its mean conductivity. It is 319 in the plane of a and b, and 1390 along c. The mean free path, weighted by the current, is 1.38 nm. That is so short that a real crystal's resistivity would begin to saturate.", "Carriers, in PBEsol: those of each spin have a plasma energy of 0.86 eV and 0.28 states per eV per atom, with λ = 0.88 and λ_tr = 0.83. λ_tr counts each collision by how much it turns the current.", "The two spins conduct alike along every direction, so the current isn't polarised.", "By Drude's formula, the resistivity is scaled from the plasma energies on the Fermi surface's mesh to the converged ones. On half as many points along each axis of that mesh, it differs by up to 19%. For a spin that carries much of the current, the density of states on the mesh for the Fermi surface is 13% above the converged one, so λ is probably about as much too high. The phonons' own mesh wasn't refined. At q = (0, 0, 0.12) and q = (0.5, 0, 0.12) in the reciprocal axes of the cell that is given, where a distortion would double the magnetic cell, the phonons are merely interpolated, so an instability there could be missed.", "The remaining notes are on the crystal's structure and ground state.", "The crystal lies 7 meV per atom above another structure of this formula, one built by analogy with a form of MnCoP, in space group Pnma.", "In its magnetic order, a distortion shifts atoms by up to 0.02 Å, which is averaged out in the structure that is given."], "on_the_method": {"known_error": "It leaves out magnons and disorder of the spins, and in our tests it gave 0.24 to 0.79 times the measured resistivities of seven magnets that are ordered at 300 K, and Fe's current a polarisation of 21%, against 77% measured in a film (arXiv:2412.20531). Those runs had passed the checks that this one failed."}}, "run_times": {"this_property": ["PBEsol single point (36 atoms, 32 k-points, spin-polarised): 41 s on 4 vCPUs (AMD EPYC).", "PBEsol single point (36 atoms, 256 k-points, spin-polarised): 55 s on 16 vCPUs (AMD EPYC).", "PBEsol relaxation (36 atoms, 108 k-points, spin-polarised, 7 steps): 46 s on 16 vCPUs (AMD EPYC).", "PBEsol DFPT electron–phonon coupling with its ground state and Boltzmann resistivity (36 atoms, 108 k-points, 4-point q-mesh, 2,048-point fine k- and q-mesh, spin-polarised): 11 h on 60 vCPUs (Intel Xeon).", "Together these used 662 vCPU-hours."]}}